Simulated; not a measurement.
{"formula": "Zn2SnO4", "space_group": "Cmmm", "property": "point defect", "of": {"defect": "interstitial O"}, "method": {"name": "r²SCAN supercell at one k-point, searched from several starting structures in PBEsol, corrected for its size, and set against HSE06's band edges", "program": "VASP 6.6.1, with our DFT code for the band edges and the permittivity, and pydefect 0.10.1 for the correction"}, "notes": ["Charges from 0 to −2 were calculated, in a supercell of 63 atoms whose images lie 9.5 Å apart. There, at one mean-value k-point, away from Γ, VASP relaxed nine defect structures with PBEsol, and then, with r²SCAN, the best at each charge that the defect held. A relaxation stops, often at its first step in the second functional, once it is predicted to gain under 4 meV more in the first or 8 meV in the second, and that gain is counted. One that runs out of steps may have up to 50 meV left. The size correction (after Kumagai and Oba) uses a static permittivity of 9 to 41 by axis.", "The remaining notes are on the crystal's structure and ground state.", "The gap of an oxide of Zn, Cd, In or tetravalent Sn in r²SCAN is often half the real one."], "caution": "Some of these results are doubtful; see the notes after them.", "values": {"host_band_gap_eV": 2.48, "stable_charges": [0, -2], "further_charges_may_be_stable": true, "transition_levels": [{"charges": "0/-2", "above_valence_band_eV": 2.26, "below_conduction_band_eV": 0.23}], "formation_energy_with_fermi_level_at_valence_band_top_eV": {"0": 2.94, "-1": 5.42, "-2": 7.46}, "formation_energy_with_fermi_level_in_mid_gap_eV": 2.94, "growth_for_these_energies": {"favours_the_defect": "most", "chemical_potentials_from_elements_at_0_K_eV": {"O": -1.1}, "in_equilibrium_with": ["the phases into which the crystal would decompose, in its place", "O₂ gas at 1000 K and 1 bar"]}, "opposite_growth": {"chemical_potentials_from_elements_at_0_K_eV": {"O": -2.8}, "in_equilibrium_with": ["the phases into which the crystal would decompose, in its place", "elemental Sn", "solid SnO₂ from the Materials Project"], "adds_to_formation_energy_eV": 1.7}, "capture_of_a_carrier": {"charge_before": -2, "captures": "hole", "zero_phonon_line_eV": 2.04, "relaxation_energy_eV": 0.69, "mean_phonon_energy_meV": 55, "huang_rhys_factor": 12.5, "classical_barrier_to_nonradiative_capture_eV": 0.66, "emission_peak_if_radiative_eV": 1.35, "emission_width_at_300_K_eV": 0.52}}, "structure": {"cell": {"a": 5.701, "b": 8.912, "c": 3.222}, "sites": [["Zn", "4i", 0, 0.163, 0], ["Sn", "2c", 0.5, 0, 0.5], ["O", "4g", 0.2533, 0, 0], ["O", "4j", 0, 0.2759, 0.5]], "relaxed_in": "r²SCAN", "starting_structure": "a guess, made by putting other elements into another crystal's structure, and relaxing or resizing it with learned potentials"}, "ground_state": {"method": "r²SCAN", "program": "our DFT code", "energy_above_hull_meV_per_atom": 51, "magnetic_order": "none"}, "notes_on_the_results": {"notes": ["Aligned by the mean electrostatic potential, HSE06's valence-band top lies 0.89 eV below r²SCAN's, and its conduction-band bottom 0.27 eV above r²SCAN's, whose gap is 1.33 eV with the supercell's settings. These values leave out spin–orbit coupling, which hardly changes the ground state's gap. Unless it is said below, a deep level stays put while those edges move, so its depth changes by that edge's shift.", "The level (0/−2) takes more than one electron at once (negative U), and there the charge −1 lies 0.22 eV higher.", "At a charge of −2, it has 4 Zn at 2.06 to 2.09 Å, 1 Sn at 2.14 Å and 2 O at 2.30 Å. At a charge of 0, it has 1 O at 1.49 Å, and one O atom has moved 0.8 Å away from it.", "These energies put the crystal 51 meV per atom above its competing phases of other formulas, so it is taken as level with them, which narrows the chemical potentials' range or fixes them. From its element at 0 K, whatever else that would form, it costs 1.10 eV less.", "At a charge of −2 the defect can capture a hole from the valence-band top, which frees 2.04 eV. The atoms then move, by 2.2 amu^½ Å in mass-weighted distance, and give 0.69 eV to phonons, so the emission peaks at 1.35 eV. Of that relaxation, 0.32 eV is the correction for the cell's size, mostly for the ions' polarisation beyond it. The motion and its forces are only those within the cell. By the forces that set off that motion, the phonons' mean energy is 55 meV, and so the Huang–Rhys factor is 13. That makes the band 0.46 eV wide at half its height in the cold, and 0.52 eV at 300 K. The two states' parabolas cross 0.66 eV up, which is the classical barrier to capture without light. Any error in HSE06's gap passes into these energies. This capture is at the level (−1/−2), 2.04 eV above the valence-band top and 0.44 eV below the conduction-band bottom. That isn't among the levels above, since the state at a charge of −1 misses being stable by 0.22 eV where it comes nearest. In that state, with one unpaired electron and 52% of the atoms' spin on one O, it has 4 Zn at 2.13 to 2.15 Å, 1 Sn at 2.19 Å and 4 O at 2.19 to 2.55 Å. Stiff modes rule the phonons' mean energy, so the Huang–Rhys factor is a lower bound. The hole is taken from its band's edge, though by this method it first traps itself in this crystal, by 0.55 eV, which would lower the zero-phonon line by as much. In our tests in GaN, this method's emission peaks were 0.15 to 0.9 eV too low.", "No run was made at a positive charge, since the search stops where PBEsol shows no level of the defect's own for more holes, so such a state isn't ruled out. That near the conduction-band bottom, and at so high a charge, (0/−2) may not lie in the gap at all, given the error of the correction for the cell's size.", "O₂ is taken as no richer than at 1000 K and 1 bar, and all else is at 0 K. No growth is in equilibrium with so unstable a crystal. Its own atoms' chemical potentials are on average 0.05 eV higher than those that are used, and one element's may be many times that, which would shift the formation energies, but not the levels.", "The level (0/−2) lies inside r²SCAN's own conduction band, and would leave the gap if it moved with that edge to HSE06's. Each charge's spin was chosen at a k-point that splits degenerate levels, and in PBEsol unless another came close there, so a higher one may be the true one. Only its likeliest places were calculated, so a lower one may have been missed. Only the nearest neighbours are listed, so longer bonds may be left out. HSE06 often makes so wide a gap too narrow, by a few tenths of an eV or, in the widest, by over 2 eV, so levels may lie further from one edge or both than is given, and one just inside the true gap may be missed. The edges' error also passes into the formation energies of charged states, and of those with a shallow or localised carrier.", "The remaining notes are on the crystal's structure and ground state.", "Another structure of this formula, one from the Materials Project in space group Imma, lies 32 meV per atom below the crystal."], "on_the_method": {"known_error": "This sort of defect wasn't checked systematically, but donors' levels deeper than 0.1 eV were 0.4 eV from measured ones on average, and anion vacancies' 0.6 eV; formation energies were 0.5 eV off for Schottky and Frenkel pairs, nearly all in halides, and a like calculation of neutral oxygen vacancies was 0.8 eV off."}}, "run_times": {"this_property": ["Our DFT code, r²SCAN single point (7 atoms, 120 k-points): 4 s on 4 vCPUs (AMD EPYC).", "Our DFT code, HSE06 single point with band energies (7 atoms, 225 k-points, bands at 3 k-points): 39 s on 16 vCPUs (AMD EPYC).", "Our DFT code, r²SCAN single point with band energies (7 atoms, 250 k-points, bands at 4 k-points): 6 s on 4 vCPUs (AMD EPYC).", "Our DFT code, r²SCAN DFPT Γ-point phonons, permittivity and Born charges with their ground state (7 atoms, 288 k-points, further k-points of its own for the field's response): 37 s on 16 vCPUs (AMD EPYC).", "pydefect, finite-size charge corrections, 8 runs: 2 to 3 s each on 4 vCPUs (AMD EPYC), summing to 17 s.", "Its runs, timed or not, include those on the perfect crystal, and any on an element, but not those behind its hull of competing phases."]}}